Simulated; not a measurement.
{"formula": "ZrCu2Zn", "space_group": "F-43m", "property": "optical response and colour of a metal", "method": {"name": "r²SCAN", "program": "dft", "known_error": "In our tests on 21 metals, its reflectance near 633 nm missed the measured one by 4 percentage points in the median, but by 19 to 28 in copper, TiN and AuAl₂, and in an earlier test by 38 in VN."}, "notes": ["The spectrum is that of independent particles, without local fields or spin–orbit coupling. The free electrons' damping isn't calculated, but taken as 0.1 eV. The transitions between bands are smeared by 0.1 eV, and their lifetimes, which would smooth peaks and dips, are left out.", "A reflectance is a flat surface's at normal incidence, and the colour is that of its mirror reflection in daylight. They and ε are means over polarisations. The film is free-standing and has that mean ε, and the sunlight is AM1.5G. The sphere is far smaller than the wavelength, and a value for a range is a mean over photon energy. The dip is the lowest clear local minimum from 390 to 750 nm, and its place is only rough.", "r²SCAN puts the filled d bands of Cu too high, so any transitions from them begin too low, in a true metal by some tenths of an eV.", "The lowest plasmon is taken as the first energy at which ε₁ rises through zero with an ε₂ under 2, or under 5 if that zero is sharp. The strongest peak of energy loss can lie far higher. Over 8 eV ε₁ often grazes zero, so the plasmon can be many eV wide, and another zero could have counted. Its energy hasn't been tested against measurement."], "structure": {"cell": {"a": 6.162}, "sites": [["Zr", "4a", 0, 0, 0], ["Cu", "4b", 0.5, 0.5, 0.5], ["Cu", "4c", 0.25, 0.25, 0.25], ["Zn", "4d", 0.75, 0.75, 0.75]], "relaxed_in": "r²SCAN", "starting_structure": "a calculated one from the Alexandria database"}, "values": {"unscreened_plasma_energy_of_free_electrons_eV": 4.01, "lowest_plasmon_eV": 14.15, "interband_onset_eV": null, "reflectance_percent": {"450 nm": 44, "550 nm": 38, "633 nm": 50, "650 nm": 51}, "permittivity_at_633_nm": {"ε1": -1.3, "ε2": 14}, "dip_in_reflectance": {"wavelength_nm": 550, "reflectance_percent": 38}, "interband_ε2": {"0.5 eV": 30, "0.75 eV": 36, "1 eV": 31, "1.25 eV": 25, "1.5 eV": 20, "2 eV": 13, "3 eV": 14, "5 eV": 12}, "plasmonic_quality_−ε1/ε2_at_633_nm": 0.09, "colour_CIELAB": {"L*": 70, "a*": 9, "b*": -4, "C*": 10}, "sunlight_absorbed_by_an_opaque_piece_percent": 48, "daylight_through_a_10_nm_film_percent": 37, "absorption_of_a_small_sphere_in_water_um2_per_um3": {"400 to 700 nm": 16, "700 to 1350 nm": 6.4}, "mean_interband_ε2_from_800_to_2500_nm": 29}, "ground_state": {"method": "r²SCAN", "program": "dft", "energy_above_hull_meV_per_atom": 80, "magnetic_order": "none"}, "notes_on_the_results": {"notes": ["The mean ε₁ first rises through zero at 2.07 eV, but with an ε₂ of 11 that is too damped to count as a plasmon. The lowest zero that is sharp, or has little loss, is the plasmon at 14.15 eV.", "Up to 8 eV, the mean ε₂ of the transitions between bands has local peaks of 36 at 0.8 eV, 15 at 2.8 eV, 14 at 5.2 eV and 7.2 at 7.2 eV. It is already over 1 at 0.3 eV, the lowest energy that is looked at, so no onset is given. A clear window, in which it stays under 1 just above the plasmon, is looked for only where the plasmon lies under 5 eV.", "Between 0.5 and 5 eV, a small sphere of it in water absorbs with its most prominent peak at 3.19 eV, where its cross-section for each volume is 34 μm² per μm³ and ε is 0.12 + 8.6i. The sphere's plasmon needs ε₁ near −3.5 and a small ε₂.", "The remaining notes are on the crystal's structure and ground state.", "The crystal lies 80 meV per atom above another structure of this formula, a measured one (COD 1524552) in space group Fm-3m."]}, "run_times": {"this_property": ["r²SCAN single point with independent-particle optics (4 atoms, 1,024 k-points, 56 bands, k·p interpolation between the k-points): 28 s on 4 vCPUs (Intel Xeon)."]}}